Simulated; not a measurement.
{"formula": "RbCl", "space_group": "Fm-3m", "property": "Seebeck coefficient against doping and temperature", "of": {"carriers": "holes"}, "method": {"name": "Boltzmann equation at a constant relaxation time, on HSE06's bands with spin–orbit coupling, as our own script fitted them to its levels and r²SCAN's", "program": "The DFT code and BoltzTraP2 26.3.1", "known_error": "In our only tests with gaps over 1 eV in r²SCAN, on three oxides and TiCoSb, whose gaps reach 2.2 eV, it fell short of all 14 measured coefficients, typically by a third."}, "notes": ["BoltzTraP2 interpolated the bands from 57 k-points that symmetry leaves distinct, and misses further points near the edges by about 1 meV.", "Each mass is that of one parabolic band with as many holes and the same conductivity or Seebeck coefficient.", "While one sign of carrier conducts, the coefficient depends on how the relaxation time changes with energy, and not on its length. The second set of values has scattering in proportion to the density of states, which in doped crystals missed measurements by more, nearly always falling short, and sometimes had the wrong sign.", "Doping only moves the Fermi level in the static crystal's bands, which is crude at 10²¹ per cm³. Phonon drag and polarons are left out, and whether the crystal can be so doped or so heated isn't calculated.", "The remaining notes are on the crystal's structure and ground state.", "The gap of a halide in r²SCAN+rVV10 is typically 25 to 35% too narrow, by our tests."], "caution": "Some of these results are doubtful; see the notes after them.", "structure": {"cell": {"a": 6.547}, "sites": [["Rb", "4a", 0, 0, 0], ["Cl", "4b", 0.5, 0.5, 0.5]], "relaxed_in": "r²SCAN+rVV10", "starting_structure": "a measured one from the Crystallography Open Database"}, "values": {"net_doping_per_cm3": [1e+18, 1e+19, 1e+20, 1e+21], "seebeck_coefficient_microvolt_per_K": {"300 K": [740, 542, 348, 179], "600 K": [856, 658, 460, 268], "900 K": [902, 704, 505, 309]}, "seebeck_coefficient_with_scattering_by_density_of_states_microvolt_per_K": {"300 K": [646, 448, 255, 90], "600 K": [765, 567, 370, 183], "900 K": [836, 638, 440, 247]}, "conductivity_over_relaxation_time_1e18_per_ohm_m_s": {"300 K": [0.008, 0.08, 0.79, 7.2], "600 K": [0.006, 0.06, 0.59, 5.7], "900 K": [0.0045, 0.045, 0.45, 4.4]}, "fermi_level_below_the_valence_band_top_eV": {"300 K": [-0.15, -0.09, -0.03, 0.04], "600 K": [-0.38, -0.26, -0.14, -0.02], "900 K": [-0.64, -0.46, -0.28, -0.1]}, "conductivity_mass_in_electron_masses": {"300 K": [3.5, 3.5, 3.6, 3.9], "600 K": [4.7, 4.7, 4.7, 4.9], "900 K": [6.2, 6.2, 6.2, 6.4]}, "seebeck_mass_in_electron_masses": {"300 K": [6.8, 6.8, 6.9, 8.0], "600 K": [8.3, 8.3, 8.3, 8.5], "900 K": [7.9, 7.9, 7.9, 7.8]}, "highest_power_factor_over_relaxation_time_1e10_W_per_m_K2_s": {"300 K": 23, "600 K": 41, "900 K": 42}, "doping_at_that_power_factor_per_cm3": {"300 K": 1e+21, "600 K": 1e+21, "900 K": 1e+21}, "seebeck_coefficient_at_that_power_factor_microvolt_per_K": {"300 K": 179, "600 K": 268, "900 K": 309}, "gap_of_these_bands_eV": 6.3}, "ground_state": {"method": "r²SCAN+rVV10", "program": "dft", "energy_above_hull_meV_per_atom": 0, "magnetic_order": "none"}, "notes_on_the_results": {"notes": ["The bands are r²SCAN's, corrected by a fit to HSE06's own levels at 56 k-points. Near the edges the fit misses a point that is left out of it by about 2 meV, on average.", "The bands have a gap of 6.30 eV, against a gap of 5.61 eV in r²SCAN with spin–orbit coupling.", "Within 0.3 eV of their top, the valence bands have maxima at Γ (one valley, shared by 2 bands), at Γ (one valley, 0.14 eV lower) and at W (6 valleys, 0.30 eV lower). Valleys with a barrier of under 15 meV between them count as one.", "The highest power factor is sought among the dopings of 10¹⁷ to 10²¹ per cm³ that give the coefficient the carriers' own sign, and leave the Fermi level within 0.5 eV of the gap. At 300, 600 and 900 K it is still rising at one of those limits."]}, "run_times": {"this_property": ["r²SCAN single point, 2 runs (2 atoms): 3 s (5×5×5 k-mesh) and 4 s (8×8×8 k-mesh) on 4 vCPUs (AMD EPYC).", "r²SCAN single point with band energies, 2 runs (2 atoms, 5×5×5 k-mesh): 4 s (bands at 47 k-points) and 5 s (bands at 2 k-points) on 4 vCPUs (AMD EPYC).", "r²SCAN+SOC single point with band energies, 5 runs (2 atoms, 5×5×5 k-mesh): from 6 s (bands at 4 k-points) to 10 s (bands at 42 k-points) on 4 vCPUs (Intel Xeon), summing to 38 s.", "Gaussian-process model of a hybrid's correction to the bands, 3 runs: 1 to 2 s each on 4 vCPUs, summing to 4 s.", "HSE06+SOC single point with band energies, 2 runs (2 atoms, 4×4×4 k-mesh, light settings): 14 s (bands at 20 k-points) and 18 s (bands at 28 k-points) on 16 vCPUs (Intel Xeon).", "BoltzTraP2, band interpolation and Boltzmann transport (2 atoms, 4 bands, 57 irreducible k-points): 7 s on 4 vCPUs (AMD EPYC).", "BoltzTraP2, band interpolation and search for valleys (2 atoms, 4 bands, 57 irreducible k-points): 4 s on 4 vCPUs (AMD EPYC).", "Together these used 13 vCPU-minutes."]}}